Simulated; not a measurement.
{"formula": "EuAu2", "space_group": "Imma", "property": "band gap", "method": {"name": "HSE06, without phonons or spin–orbit coupling", "program": "dft", "known_error": "In our tests HSE06 closed several narrow gaps, of up to 0.3 eV, and an optical one of 0.75 eV. A zero can also be false where the real crystal has a lower symmetry."}, "notes": ["The remaining notes are on the crystal's structure and ground state.", "r²SCAN puts Eu's filled 4f levels too high, which narrows the gap of a compound of divalent Eu or closes it, and its volume can be 5% too small.", "r²SCAN can choose the wrong magnetic order in a metal."], "caution": "The crystal's structure or ground state is in some doubt; see the notes after the results.", "structure": {"cell": {"a": 4.72, "b": 7.283, "c": 8.223}, "sites": [["Eu", "4e", 0, 0.25, 0.0361], ["Au", "8h", 0, 0.0397, 0.6636]], "relaxed_in": "r²SCAN", "starting_structure": "a calculated one from the Materials Project"}, "values": {"band_gap_eV": 0.0}, "ground_state": {"method": "r²SCAN", "program": "dft", "energy_above_hull_meV_per_atom": 0, "band_gap_eV": 0.0, "band_gap_with_spin_orbit_eV": 0.0, "magnetic_order": "ferromagnetic"}, "notes_on_the_results": {"notes": ["Neither spin has a gap at the Fermi level in HSE06.", "The remaining notes are on the crystal's structure and ground state.", "Spin–orbit coupling takes the ground state's density of states at the Fermi level from 0.42 to 0.59 per eV per atom. So large a change may come from a sharp peak, and is then unreliable."]}, "run_times": {"this_property": ["HSE06 single point with band energies, 2 runs (6 atoms, 144 k-points, bands at 8 k-points, spin-polarised): 4.2 to 4.4 min each on 16 vCPUs (AMD EPYC).", "PBEsol+U single point, 2 runs (6 atoms, 3×3×3 k-mesh, spin-polarised): 6 s each on 4 vCPUs (AMD EPYC).", "PBEsol+U search for the lowest filling of the orbitals (6 atoms, 3×3×3 k-mesh, spin-polarised, light settings): 7 s on 4 vCPUs (AMD EPYC).", "Together these used 2.3 vCPU-hours."]}}